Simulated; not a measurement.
{"formula": "RuAl0.5Sc0.5", "space_group": "Pm-3m", "property": "random alloy", "of": {"alloy": "RuAl1-xScx", "x": 0.5}, "method": {"name": "r²SCAN on a special quasirandom cell of 60 atoms, at 0 K and without the entropy of mixing", "program": "The DFT code, and icet 4.0 for the arrangement", "known_error": "We have no test on such alloys, and in our tests on eight alloys of two metals, the mixing energy missed the measured or fitted one by 17 meV per atom on average, and by 48 in Cu–Au."}, "notes": ["Neither end member was found to have moments, and the cell was calculated without spin.", "The distances are means over each shared site's 8 nearest atoms."], "values": {"mixing_energy_meV_per_atom": 19.3, "interaction_parameter_eV_per_shared_site": 0.155, "formation_energy_eV_per_atom": -0.616, "density_g_per_cm3": 7.7, "volume_Å3_per_atom": 14.78, "volume_above_vegards_law_percent": 0.4, "mean_nearest_neighbour_distances_Å": {"Ru–Al": 2.64, "Ru–Sc": 2.71}}, "structure": {"cell": {"a": 3.092}, "sites": [["Ru", "1a", 0, 0, 0], [{"Al": 0.5, "Sc": 0.5}, "1b", 0.5, 0.5, 0.5]], "relaxed_in": "r²SCAN", "starting_structure": "one between the relaxed RuAl and ScRu, both begun in the structure of RuAl, which is a measured one from the Crystallography Open Database"}, "ground_state": {"method": "r²SCAN", "program": "dft", "energy_above_hull_meV_per_atom": 19}, "notes_on_the_results": {"notes": ["The mixing energy takes the end members on the cell's own k-points, and would be 19.2 meV per atom with them on their usual meshes. In our tests on small cells of metals, the k-points left errors of up to 4 meV per atom in the mixing energy.", "The structure is the supercell's average, in RuAl's symmetry, and the atoms lie up to 0.18 Å from its sites. A learned potential took the relaxation's first steps, and DFT finished it.", "The formation energy is relative to hcp Ru, fcc Al and hcp Sc (ferromagnetic in r²SCAN, unlike the real metal; the moments lower it by about 40 meV per atom).", "Another structure of this formula, one from Alexandria in space group P4/mmm, lies 11 meV per atom below the crystal. That structure has a formation energy of −0.628 eV per atom and 14.7 Å³ per atom, and is listed with 4 atoms in its primitive cell. On its own mesh of k-points, that structure's gap is zero in r²SCAN."]}, "run_times": {"this_property": ["r²SCAN single point, 20 runs: from 3 s (2 atoms, 2,048 k-points, spin-polarised, light settings) to 30 s (2 atoms, 3,600 k-points) on 4 vCPUs, summing to 2.6 min.", "r²SCAN single point (60 atoms, 120 k-points): 3.9 min on 16 vCPUs (AMD EPYC).", "r²SCAN relaxation, 7 runs (2 atoms): from 5 s (11×11×11 k-mesh, 2 steps) to 22 s (3,456 k-points, 4 steps) on 4 vCPUs, summing to 68 s.", "r²SCAN relaxation (60 atoms, 48 k-points, 5 steps): 3.4 min on 16 vCPUs (AMD EPYC).", "r²SCAN single point with band energies, 2 runs (2 atoms): 7 s (1,372 k-points, bands at 231 k-points) and 8 s (13×13×13 k-mesh, bands at 288 k-points) on 4 vCPUs.", "The learned potential PET-MAD, first guess at the structure, which DFT may not use (2 atoms): 9 s on 4 vCPUs (AMD EPYC).", "The learned potential PET-MAD, relaxations of the shaken end members, with the choice of their supercell (60 atoms): 47 s on 4 vCPUs (AMD EPYC).", "icet and the learned potential PET-MAD, search for a special quasirandom structure, and its relaxation to start DFT from (60 atoms): 40 s on 4 vCPUs (AMD EPYC).", "Together these used 2.3 vCPU-hours.", "Its runs, timed or not, include those on its pure end members."]}}